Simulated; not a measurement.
{"formula": "Ba3Dy4O9", "space_group": "R32", "property": "effective masses", "method": {"name": "r²SCAN without spin–orbit coupling or phonons, as the bare bands' conductivity masses, averaged over each edge's carriers at 300 K", "program": "Our DFT code and BoltzTraP2 26.3.1"}, "notes": ["A carrier's mass is the harmonic mean over directions.", "The distance to the next band is the least at one k-point, among the states within 0.1 eV of the edge.", "Real 4f levels, which are left out, can lie within the gap, and then take the place of a band edge.", "The remaining notes are on the crystal's structure and ground state.", "A measured crystal that otherwise matches it is reported with a distortion to a lower symmetry, which the calculated one lacks.", "Dy is calculated as trivalent, with its 4f electrons held in the core, so their moment and levels are left out. Its PAW file is pslibrary's, regenerated with an added f projector that was set by agreement with VASP.", "The gap in r²SCAN is usually too narrow, but the 4f levels that are left out, above all Pr's and Tb's, can really lie inside a wide gap, and make the real one narrower still."], "caution": "Some of these results are doubtful; see the notes after them.", "structure": {"cell": {"a": 6.094, "c": 25.412}, "sites": [["Ba", "3a", 0, 0, 0], ["Ba", "6c", 0, 0, 0.4171], ["Dy", "6c", 0, 0, 0.1565], ["Dy", "6c", 0, 0, 0.2819], ["O", "9d", 0.5647, 0, 0], ["O", "18f", 0.0138, 0.4445, 0.4439]], "relaxed_in": "r²SCAN", "starting_structure": "a measured one from the Crystallography Open Database"}, "values": {"electron_mass_mₑ": 0.8, "electron_masses_by_direction_mₑ": {"in the ab plane": 1.0, "along c": 0.55}, "electron_density_of_states_mass_mₑ": 0.74, "effective_density_of_conduction_states_at_300_K_per_cm3": 1.6e+19, "conduction_bottom_at": "Γ", "distance_to_the_next_conduction_band_eV": 0.94, "hole_mass_mₑ": 3.1, "hole_masses_by_direction_mₑ": {"in the ab plane": 4.8, "along c": 1.9}, "hole_density_of_states_mass_mₑ": 3.6, "effective_density_of_valence_states_at_300_K_per_cm3": 1.7e+20, "valence_top_at": "Γ", "distance_to_the_next_valence_band_eV": 0.02}, "ground_state": {"method": "r²SCAN", "program": "our DFT code", "energy_above_hull_meV_per_atom": 21, "magnetic_order_without_4f_moments": "none"}, "notes_on_the_results": {"notes": ["The remaining notes are on the crystal's structure and ground state.", "The crystal's relaxation began in space group R3 with 16 atoms in the primitive cell, and ended within 0.03 Å of the higher symmetry of space group R32."], "on_the_method": {"known_error": "We have no test on bands as narrow as its holes', whose masses depend strongly on the functional, and whose real carriers often hop as small polarons."}}, "run_times": {"this_property": ["Our DFT code, r²SCAN single point with band energies, 2 runs (16 atoms, 32 k-points): 16 s (bands at 15 k-points) and 21 s (bands at 35 k-points) on 4 vCPUs (AMD EPYC).", "Our DFT code, r²SCAN single point with band energies, 4 runs (16 atoms, 32 k-points): from 21 s (bands at 262 k-points) to 36 s (bands at 320 k-points) on 16 vCPUs (AMD EPYC), summing to 1.8 min.", "BoltzTraP2, band interpolation and Boltzmann transport (16 atoms, 9 bands, 543 irreducible k-points): 30 s on 4 vCPUs (AMD EPYC).", "Together these used 32 vCPU-minutes."]}}